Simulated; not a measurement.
{"formula": "LaIr3Ge2", "space_group": "P6/mmm", "property": "electric field gradients and quadrupole couplings", "method": {"name": "r²SCAN", "program": "dft", "known_error": "These runs use's own PAW data, which differ from the ground state's."}, "notes": ["The gradients are for atoms at rest. Vzz is the tensor's principal value of largest size. A coupling is the size of eQVzz/h, for the isotope's tabulated quadrupole moment Q (Stone, IAEA, INDC(NDS)-0833, 2021).", "Spin–orbit coupling is left out, which can move the gradients at and beside Ir. In our tests it moved some heavy elements' by next to nothing, and Bi's in Bi₂Se₃ by over half."], "caution": "Some of these results are doubtful; see the notes after them.", "values": {"sites": {"La": {"Vzz_1e21_V_per_m2": 7.86, "asymmetry": 0.0, "isotope": "139La", "quadrupole_coupling_size_MHz": 39.1, "highest_NQR_line_MHz": 8.39}, "Ir": {"Vzz_1e21_V_per_m2": -9.03, "asymmetry": 0.89, "Vzz_axis": "at right angles to c", "isotope": "191Ir", "quadrupole_coupling_size_MHz": 178, "highest_NQR_line_MHz": 100}, "Ge": {"Vzz_1e21_V_per_m2": -7.48, "asymmetry": 0.0, "isotope": "73Ge", "quadrupole_coupling_size_MHz": 35.4, "highest_NQR_line_MHz": 5.91}}}, "structure": {"cell": {"a": 5.688, "c": 3.79}, "sites": [["La", "1a", 0, 0, 0], ["Ir", "3g", 0.5, 0, 0.5], ["Ge", "2c", "1/3", "2/3", 0]], "relaxed_in": "r²SCAN", "starting_structure": "a calculated one from the Materials Project"}, "ground_state": {"method": "r²SCAN", "program": "dft", "energy_above_hull_meV_per_atom": 9, "magnetic_order": "none"}, "notes_on_the_results": {"notes": ["By Löwdin's projections in the DFT code, Ir's d orbitals hold 8.09 electrons, and dxy + dx²−y² − (dxz + dyz)/2 − dz² is −0.18, with z along the axis of Vzz. These counts move charge from anions to cations, so they compare only between sites with like neighbours, and to about 0.03 electron. A positive imbalance makes Vzz more positive, but uneven p orbitals, which aren't counted, often outweigh it.", "The gradient at Ir is less sure than the known error says.", "At La and Ge, a coarser mesh of k-points may change the gradient by up to a quarter, or by 0.04 × 10²¹ V/m² where it is small.", "Where the asymmetry is near 1, Vzz's sign and axis say little."]}, "run_times": {"this_property": ["r²SCAN single point with electric field gradients (6 atoms, 4,950 k-points): 65 s on 4 vCPUs (Intel Xeon).", "r²SCAN single point with electric field gradients on a coarser k-mesh as a check (6 atoms, 2,057 k-points): 24 s on 4 vCPUs (Intel Xeon).", "r²SCAN single point (6 atoms, 1,053 k-points): 7 s on 4 vCPUs (AMD EPYC).", "Together these used 6.4 vCPU-minutes."]}}